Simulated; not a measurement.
{"layers_of": "Al(CH3)", "formula": "AlCH3", "series": "Only the coverage changes.", "face": "Mo(321)", "about": "Part of a network of reactions for the thermal atomic layer deposition of Mo on itself. The slab was cut from the crystal at rev-vdW-DF2's lattice (a = 3.149 Å), and is 8.2 Å thick, with its lowest 45% of atoms held. It has narrow (110) terraces, between close-packed steps. In rev-vdW-DF2's tests of this slab with Cl, CO and an adatom, a finer k-mesh than the energies' moved an energy of adsorption by up to 0.02 eV (0.9%), a wider cell (where the site was the same) by 0.010 eV (0.5%), and more held layers by 0.007 eV (0.4%), where the percentages are of those energies' mean size.", "method": "Plane-wave PAW DFT in our DFT code. rev-vdW-DF2 made the structures and vibrations, from starts that learned potentials proposed, and r²SCAN+rVV10, optB88-vdW and RPBE are single points on those structures. optB88-vdW is close kin to rev-vdW-DF2, so their agreement shows little. RPBE has no dispersion, so it binds large fragments too weakly, to the slab and to each other. A star marks what is adsorbed. Energies are electronic, with no zero-point energy unless they say so. PET-MAD ran with D3 dispersion. The slab is Mo66, with its lowest 30 atoms held, in a cell of 1.11 nm² by 27.5 Å, with a dipole correction. Its k-mesh is 2×2 shifted for structures and 3×3 for energies, which are extrapolated from a Gaussian smearing of 0.2 eV. Each energy had a search for lower electronic states. rev-vdW-DF2's also tested for a magnet, and the other methods have spin only where it found one. Each layer is the lowest that was found with every copy whole and touching the slab, and with no atom of the slab over about 1.8 Å from its site. It has to repeat with the cell, so an order that doesn't fit is missed. Copies may not come within bonding distance, of about 1.25 single bonds, except by metal, Si or B atoms, or as bare P. Nothing here tests a layer against breaking up, or against a compound of the film.", "known_errors": ["Against 9 binding energies of H, O and small molecules on Ru, Rh and Ir, derived from measurements, the mean absolute error was 0.33 eV (29% of the mean size) in rev-vdW-DF2, 0.49 (43%) in r²SCAN+rVV10, 0.33 (29%) in optB88-vdW and 0.29 (25%) in RPBE. In rev-vdW-DF2, all of them were too strong. RPBE's error is mostly that of NH₃ and two alkanes, which it binds too weakly or not at all. In rev-vdW-DF2, 7 differences between them of over 0.2 eV (0.61 on average) were 25% off, and 100% had the right sign. So rev-vdW-DF2 missed our pass mark (0.2 eV and 25%, with differences under 50% off and 85% right in sign). Trends between faces are barely tested. No measured case had a halogen, a precursor or a large ligand, or was on Mo or a compound.", "Against the 7 densest layers seen in vacuum on Ru and Rh, the mean absolute error was 0.10 of a layer (17% of the mean size) in rev-vdW-DF2, 0.14 (23%) in r²SCAN+rVV10, 0.10 (17%) in optB88-vdW and 0.08 (14%) in RPBE. Ours end where one more molecule binds by under 30 kT, partly at assumed temperatures, and Cl's and Br's were 56% and 31% too dense in rev-vdW-DF2, though slow sticking may limit the measured ones. Against 2 measured falls of binding with coverage on Ru, the mean absolute error was 0.18 eV (41% of the mean size) in rev-vdW-DF2, 0.15 (34%) in r²SCAN+rVV10, 0.18 (40%) in optB88-vdW and 0.07 (16%) in RPBE. So rev-vdW-DF2 met our pass mark (20% in the layers, and 0.2 eV and 50% in the falls). No measured case was of a large ligand, or on Mo or a compound.", "For 42 random fragments and faces, a search twice as long from another seed differed by 0.010 eV a copy on average over 216 counts (4% of their mean change with coverage), and 0.24 at worst, where no atom of the slab had moved by over 0.8 Å. Where one had, it was 0.037 eV a copy on average over 69 counts (11% of their mean change with coverage), and 0.23 at worst.", "In 54 random cases with no spin in the narrower cells, VASP's r²SCAN+rVV10 gave the changes in a copy's mean energy with coverage within 0.011 eV of this program's on average (2.4% of their mean size), and 0.05 eV at worst."], "search": "At each count the learned potential PET-MAD began 64 to 96 relaxations, of ordered and random arrangements and of changes to the lowest. Another learned potential also ranked the lowest, with short anneals. DFT relaxed up to 5 of each count, and a lower one may exist.", "reaction": "Al(solid) + CH4(g) → Al(CH3)* + 0.5 H2(g)", "how_to_read": "A further copy's energy is the mean for those added since the row before. Structures have z from the clean slab's highest atom, and leave out H. Distances between copies leave out H. Only the last listed copy vibrates, with everything else still, and it needn't be a typical one.", "clean_face_in_rev-vdW-DF2": {"sides_Å": [[9.96, 0.0], [-1.99, 11.18]], "repeats_of_its_smallest_cell": 6, "work_function_eV": 4.45, "highest_atoms_Å": "Mo 5.02 -0.02 -2.32; Mo 5.02 9.29 -2.31; Mo 3.02 1.84 -2.32; Mo 7.01 7.43 -2.32; Mo -0.96 5.56 -2.31; Mo 1.03 3.70 -2.32; Mo 6.00 2.38 -1.45; Mo 7.99 0.52 -1.45; Mo 4.01 4.24 -1.45; Mo 7.99 9.83 -1.45; Mo 0.03 7.97 -1.45; Mo 2.02 6.10 -1.45; Mo 0.97 10.40 -0.74; Mo 2.96 8.54 -0.74; Mo 0.97 1.08 -0.74; Mo 4.95 6.67 -0.74; Mo 6.94 4.81 -0.74; Mo 8.93 2.95 -0.74; Mo 3.97 10.88 0.00; Mo 5.96 9.02 0.00; Mo 3.96 1.57 0.00; Mo 7.95 7.16 0.00; Mo -0.02 5.30 0.00; Mo 1.97 3.43 0.00"}, "layers": [{"copies": 1, "per_nm²": 0.9, "each_further_copy_eV": {"rev-vdW-DF2": -1.16, "r²SCAN+rVV10": -1.28, "optB88-vdW": -1.18, "RPBE": -0.65, "range": "0.63 eV, 59% of their mean size (0.12 eV without RPBE)", "signs": "agree"}, "in_rev-vdW-DF2": {"copies_by_their_bonds": {"Al to 6 Mo; C to 1 Mo": 1}, "bonds_to_the_slab_Å": {"Al–Mo": "2.62 to 3.27", "C–Mo": "2.59"}, "mean_bader_charge_e": 0.36, "work_function_eV": 4.2, "largest_move_of_a_slab_atom_Å": 0.12, "the_last_copy's_wavenumbers_cm-1": "92 120 156 203 245 251 527 584 609 1216 1310 1403 2705 2934 3000", "structure_Å": "Al 3.09 5.79 0.84; C 2.46 4.58 2.37"}}, {"copies": 4, "per_nm²": 3.6, "each_further_copy_eV": {"rev-vdW-DF2": -1.13, "r²SCAN+rVV10": -1.23, "optB88-vdW": -1.15, "RPBE": -0.65, "range": "0.58 eV, 56% of their mean size (0.10 eV without RPBE)", "signs": "agree"}, "mean_of_all_copies_eV": {"rev-vdW-DF2": -1.14, "r²SCAN+rVV10": -1.25, "optB88-vdW": -1.16, "RPBE": -0.65}, "in_rev-vdW-DF2": {"copies_by_their_bonds": {"Al to 6 Mo": 2, "Al to 6 Mo; C to 1 Mo": 1, "Al to 6 Mo; C to 2 Mo": 1}, "bonds_to_the_slab_Å": {"Al–Mo": "2.56 to 3.30", "C–Mo": "2.44 to 2.59"}, "to_the_nearest_other_copy_Å": "2.95 to 3.05", "contacts_of_bonding_length_between_copies": {"Al–Al": 2}, "mean_bader_charge_e": 0.31, "work_function_eV": 4.12, "largest_move_of_a_slab_atom_Å": 0.16, "the_last_copy_is_bonded": "Al to 6 Mo; C to 2 Mo", "the_last_copy's_wavenumbers_cm-1": "126 158 177 237 270 328 361 476 562 1211 1284 1369 2692 2788 2868", "structure_Å": "Al -1.12 9.78 0.99; C -1.24 9.96 2.97; Al 7.09 2.15 0.99; C 7.31 2.04 2.97; Al 1.11 7.69 0.88; C 0.56 6.42 2.39; Al 4.89 4.11 0.81; C 3.44 2.92 2.05"}}, {"copies": 5, "per_nm²": 4.5, "each_further_copy_eV": {"rev-vdW-DF2": -0.95, "r²SCAN+rVV10": -1.09, "optB88-vdW": -0.96, "RPBE": -0.43, "range": "0.66 eV, 77% of their mean size (0.14 eV without RPBE)", "signs": "agree"}, "mean_of_all_copies_eV": {"rev-vdW-DF2": -1.1, "r²SCAN+rVV10": -1.21, "optB88-vdW": -1.12, "RPBE": -0.61}, "in_rev-vdW-DF2": {"copies_by_their_bonds": {"Al to 6 Mo": 2, "Al to 5 Mo": 1, "Al to 6 Mo; C to 1 Mo; H to 1 Mo": 1, "Al to 6 Mo; C to 2 Mo": 1}, "bonds_to_the_slab_Å": {"Al–Mo": "2.60 to 3.31", "C–Mo": "2.39 to 2.54", "H–Mo": "2.15"}, "to_the_nearest_other_copy_Å": "2.85 to 2.97", "contacts_of_bonding_length_between_copies": {"Al–Al": 4}, "mean_bader_charge_e": 0.28, "work_function_eV": 4.24, "largest_move_of_a_slab_atom_Å": 0.17, "the_last_copy_is_bonded": "Al to 6 Mo", "the_last_copy's_wavenumbers_cm-1": "89 119 136 156 173 217 593 619 623 1144 1394 1398 2922 3003 3011", "structure_Å": "Al -1.27 9.94 1.08; C -1.63 10.43 2.98; Al 5.01 4.02 0.89; C 4.14 2.80 2.34; Al 2.93 6.11 1.06; C 2.94 6.09 3.07; Al 0.79 7.98 0.86; C -0.60 6.55 2.02; Al 7.22 2.03 0.99; C 7.53 2.03 2.96"}}, {"copies": 6, "per_nm²": 5.4, "each_further_copy_eV": {"rev-vdW-DF2": -0.9, "r²SCAN+rVV10": -0.98, "optB88-vdW": -0.97, "RPBE": -0.43, "range": "0.55 eV, 67% of their mean size (0.08 eV without RPBE)", "signs": "agree"}, "mean_of_all_copies_eV": {"rev-vdW-DF2": -1.07, "r²SCAN+rVV10": -1.17, "optB88-vdW": -1.09, "RPBE": -0.58}, "in_rev-vdW-DF2": {"copies_by_their_bonds": {"Al to 6 Mo": 2, "Al to 5 Mo": 1, "Al to 6 Mo; C to 1 Mo; H to 1 Mo": 1, "Al to 6 Mo; C to 2 Mo": 1, "Al to 4 Mo": 1}, "bonds_to_the_slab_Å": {"Al–Mo": "2.56 to 3.29", "C–Mo": "2.42 to 2.60", "H–Mo": "2.13"}, "to_the_nearest_other_copy_Å": "2.81 to 2.99", "contacts_of_bonding_length_between_copies": {"Al–Al": 5}, "mean_bader_charge_e": 0.31, "work_function_eV": 4.31, "largest_move_of_a_slab_atom_Å": 0.25, "the_last_copy_is_bonded": "Al to 4 Mo", "the_last_copy's_wavenumbers_cm-1": "68 88 100 128 186 223 607 620 623 1163 1391 1394 2924 2998 3004", "structure_Å": "Al -1.24 9.97 1.08; C -1.68 10.38 2.97; Al 5.04 3.99 0.91; C 4.26 2.85 2.43; Al 2.96 6.08 1.05; C 2.92 6.06 3.06; Al 0.77 7.91 0.82; C -0.58 6.59 2.03; Al 7.23 1.96 1.00; C 7.66 2.08 2.94; Al 2.09 10.19 1.78; C 2.01 10.04 3.75"}}, {"copies": 9, "per_nm²": 8.1, "each_further_copy_eV": {"rev-vdW-DF2": -0.78, "r²SCAN+rVV10": -0.93, "optB88-vdW": -0.77, "RPBE": -0.08, "range": "0.85 eV, 133% of their mean size (0.16 eV without RPBE)", "signs": "agree"}, "mean_of_all_copies_eV": {"rev-vdW-DF2": -0.97, "r²SCAN+rVV10": -1.09, "optB88-vdW": -0.98, "RPBE": -0.41}, "in_rev-vdW-DF2": {"copies_by_their_bonds": {"Al to 5 Mo": 3, "Al to 4 Mo": 3, "Al to 6 Mo; C to 2 Mo; H to 1 Mo": 3}, "bonds_to_the_slab_Å": {"Al–Mo": "2.55 to 3.19", "C–Mo": "2.40 to 2.45", "H–Mo": "2.12"}, "to_the_nearest_other_copy_Å": "2.72 to 2.82", "contacts_of_bonding_length_between_copies": {"Al–Al": 12}, "mean_bader_charge_e": 0.28, "work_function_eV": 4.22, "largest_move_of_a_slab_atom_Å": 0.22, "the_last_copy_is_bonded": "Al to 6 Mo; C to 2 Mo; H to 1 Mo", "the_last_copy's_wavenumbers_cm-1": "211 245 273 275 292 346 433 476 577 1185 1255 1356 2526 2743 2908", "structure_Å": "Al 1.00 8.00 1.14; C 0.81 8.01 3.15; Al 8.06 4.61 1.73; C 8.17 4.52 3.72; Al 2.08 0.88 1.73; C 2.19 0.81 3.72; Al 4.08 8.33 1.73; C 4.18 8.26 3.72; Al 2.88 5.96 0.79; C 1.58 4.78 2.05; Al 8.85 9.68 0.79; C 7.56 8.51 2.05; Al 8.97 0.55 1.14; C 8.78 0.55 3.15; Al 4.99 4.28 1.14; C 4.80 4.28 3.15; Al 6.86 2.23 0.79; C 5.57 1.05 2.05"}}, {"copies": 10, "per_nm²": 9.0, "each_further_copy_eV": {"rev-vdW-DF2": 0.21, "r²SCAN+rVV10": 0.09, "optB88-vdW": 0.2, "RPBE": 1.09, "range": "1.00 eV, 252% of their mean size (0.12 eV without RPBE)", "signs": "agree"}, "mean_of_all_copies_eV": {"rev-vdW-DF2": -0.85, "r²SCAN+rVV10": -0.97, "optB88-vdW": -0.87, "RPBE": -0.26}, "in_rev-vdW-DF2": {"copies_by_their_bonds": {"Al to 4 Mo": 4, "Al to 5 Mo": 3, "Al to 6 Mo; C to 2 Mo; H to 1 Mo": 2, "Al to 6 Mo; C to 2 Mo": 1}, "bonds_to_the_slab_Å": {"Al–Mo": "2.52 to 3.21", "C–Mo": "2.39 to 2.55", "H–Mo": "2.09 to 2.12"}, "to_the_nearest_other_copy_Å": "2.70 to 2.92", "contacts_of_bonding_length_between_copies": {"Al–Al": 14}, "mean_bader_charge_e": 0.3, "work_function_eV": 4.22, "largest_move_of_a_slab_atom_Å": 0.28, "the_last_copy_is_bonded": "Al to 4 Mo", "the_last_copy's_wavenumbers_cm-1": "151 190 200 215 232 280 578 637 680 1177 1403 1405 2966 3037 3057", "structure_Å": "Al 8.06 4.65 1.72; C 8.17 4.46 3.70; Al 4.25 8.21 1.77; C 4.63 7.87 3.69; Al 2.88 5.93 0.79; C 1.60 4.74 2.02; Al 4.99 4.29 1.11; C 4.71 4.26 3.11; Al 6.92 2.29 0.72; C 5.78 1.32 2.15; Al 8.86 9.71 0.81; C 7.60 8.53 2.05; Al 8.96 0.53 1.12; C 8.73 0.45 3.13; Al 0.82 7.75 1.11; C 0.61 7.60 3.13; Al 1.99 1.06 1.78; C 1.81 1.42 3.74; Al 2.05 10.15 1.80; C 2.11 10.26 3.80"}}, {"copies": 12, "per_nm²": 10.8, "each_further_copy_eV": {"rev-vdW-DF2": 0.58, "r²SCAN+rVV10": 0.61, "optB88-vdW": 0.38, "RPBE": 1.3, "range": "0.92 eV, 128% of their mean size (0.23 eV without RPBE)", "signs": "agree"}, "mean_of_all_copies_eV": {"rev-vdW-DF2": -0.61, "r²SCAN+rVV10": -0.71, "optB88-vdW": -0.66, "RPBE": 0.0}, "in_rev-vdW-DF2": {"copies_by_their_bonds": {"Al to 2 Mo": 3, "Al to 4 Mo": 3, "Al to 6 Mo": 2, "Al to 3 Mo": 1, "Al to 6 Mo; C to 1 Mo; H to 1 Mo": 1, "Al to 6 Mo; C to 1 Mo": 1, "Al to 5 Mo": 1}, "bonds_to_the_slab_Å": {"Al–Mo": "2.55 to 3.31", "C–Mo": "2.48 to 2.65", "H–Mo": "2.14"}, "to_the_nearest_other_copy_Å": "2.26 to 2.93", "contacts_of_bonding_length_between_copies": {"Al–Al": 19, "Al–C": 1}, "mean_bader_charge_e": 0.37, "work_function_eV": 4.32, "largest_move_of_a_slab_atom_Å": 0.42, "the_last_copy_is_bonded": "Al to 6 Mo", "the_last_copy's_wavenumbers_cm-1": "139 201 222 241 267 321 528 548 597 1173 1378 1399 2926 3009 3052", "structure_Å": "Al 4.63 9.51 2.33; C 4.31 9.30 4.31; Al 2.03 10.54 1.84; C 1.82 11.09 3.77; Al 3.09 5.89 0.83; C 2.42 4.73 2.33; Al -1.03 9.88 0.99; C -1.08 10.38 3.01; Al 7.41 8.69 2.69; C 7.41 8.60 4.70; Al 5.84 6.52 1.76; C 5.14 6.13 3.60; Al 7.89 4.22 1.65; C 7.52 3.99 3.62; Al 0.25 2.55 1.75; C 0.74 2.47 3.69; Al 5.19 3.84 0.80; C 4.66 2.58 2.29; Al 8.55 0.45 1.02; C 7.96 0.83 2.93; Al -0.80 6.46 2.65; C -0.39 6.19 4.59; Al 0.91 7.85 0.96; C 1.58 7.79 2.90"}}, {"copies": 13, "per_nm²": 11.7, "each_further_copy_eV": {"rev-vdW-DF2": 1.39, "r²SCAN+rVV10": 1.23, "optB88-vdW": 1.54, "RPBE": 2.33, "range": "1.10 eV, 68% of their mean size (0.31 eV without RPBE)", "signs": "agree"}, "mean_of_all_copies_eV": {"rev-vdW-DF2": -0.46, "r²SCAN+rVV10": -0.56, "optB88-vdW": -0.49, "RPBE": 0.18}, "in_rev-vdW-DF2": {"copies_by_their_bonds": {"Al to 4 Mo": 5, "Al to 2 Mo": 3, "Al to 6 Mo": 3, "Al to 6 Mo; C to 1 Mo": 1, "Al to 6 Mo; C to 1 Mo; H to 1 Mo": 1}, "bonds_to_the_slab_Å": {"Al–Mo": "2.54 to 3.32", "C–Mo": "2.35 to 2.48", "H–Mo": "1.96"}, "to_the_nearest_other_copy_Å": "2.07 to 2.95", "contacts_of_bonding_length_between_copies": {"Al–Al": 21, "Al–C": 3}, "mean_bader_charge_e": 0.35, "work_function_eV": 4.33, "largest_move_of_a_slab_atom_Å": 0.44, "the_last_copy_is_bonded": "Al to 6 Mo; C to 1 Mo; H to 1 Mo", "the_last_copy's_wavenumbers_cm-1": "203 297 315 324 356 428 504 697 771 1122 1333 1415 2016 2658 3039", "structure_Å": "Al 5.30 10.43 2.65; C 5.41 11.00 4.56; Al 8.01 4.21 1.66; C 7.74 3.44 3.51; Al 0.39 2.64 1.71; C 0.81 2.39 3.65; Al -0.96 9.86 0.99; C -1.13 10.43 3.03; Al 5.11 3.88 0.81; C 4.36 2.67 2.27; Al 7.52 8.62 2.69; C 7.45 8.46 4.69; Al 2.10 10.58 1.81; C 1.90 11.08 3.76; Al 3.99 8.32 1.81; C 3.86 8.27 3.83; Al 2.92 5.83 1.02; C 2.65 5.23 2.93; Al 6.09 6.30 1.81; C 5.84 5.75 3.72; Al -0.53 6.42 2.69; C -0.43 5.85 4.62; Al 0.94 7.83 1.01; C 0.86 8.00 3.16; Al 8.81 0.40 0.77; C 7.04 1.13 1.81"}}, {"copies": 14, "per_nm²": 12.6, "each_further_copy_eV": {"rev-vdW-DF2": 1.88, "r²SCAN+rVV10": 1.77, "optB88-vdW": 1.83, "RPBE": 2.68, "range": "0.91 eV, 45% of their mean size (0.11 eV without RPBE)", "signs": "agree"}, "mean_of_all_copies_eV": {"rev-vdW-DF2": -0.29, "r²SCAN+rVV10": -0.4, "optB88-vdW": -0.32, "RPBE": 0.36}, "in_rev-vdW-DF2": {"copies_by_their_bonds": {"Al to 4 Mo": 5, "Al to 6 Mo": 4, "Al to 2 Mo": 3, "Al to 6 Mo; C to 1 Mo; H to 1 Mo": 1, "Al to 1 Mo": 1}, "bonds_to_the_slab_Å": {"Al–Mo": "2.53 to 3.30", "C–Mo": "2.36", "H–Mo": "1.96"}, "to_the_nearest_other_copy_Å": "2.05 to 2.90", "contacts_of_bonding_length_between_copies": {"Al–Al": 24, "Al–C": 5}, "mean_bader_charge_e": 0.36, "work_function_eV": 4.34, "largest_move_of_a_slab_atom_Å": 0.44, "the_last_copy_is_bonded": "Al to 2 Mo", "the_last_copy's_wavenumbers_cm-1": "162 182 221 242 287 321 570 657 718 1207 1401 1414 2931 3004 3057", "structure_Å": "Al -0.96 9.81 0.93; C -1.12 10.43 2.92; Al 4.99 3.98 0.85; C 4.95 3.06 2.74; Al 2.88 5.78 1.00; C 2.78 5.57 3.18; Al 3.96 8.42 1.80; C 3.79 8.54 3.83; Al 8.80 0.40 0.76; C 7.06 1.13 1.80; Al 0.43 2.63 1.74; C 0.25 2.11 3.66; Al 0.96 7.83 1.02; C 0.83 8.05 3.23; Al 8.08 4.31 1.68; C 7.77 3.72 3.58; Al 2.05 10.59 1.74; C 1.80 11.20 3.64; Al 7.54 8.66 2.69; C 7.47 8.61 4.71; Al -0.47 6.45 2.72; C -0.40 5.91 4.68; Al 6.09 6.39 1.82; C 5.85 6.13 3.79; Al 2.91 3.57 2.74; C 2.80 3.20 4.74; Al 7.33 -0.72 2.67; C 7.40 -0.13 4.59"}}, {"copies": 15, "per_nm²": 13.5, "each_further_copy_eV": {"rev-vdW-DF2": 2.9, "r²SCAN+rVV10": 3.2, "optB88-vdW": 2.89, "RPBE": 3.9, "range": "1.01 eV, 31% of their mean size (0.31 eV without RPBE)", "signs": "agree"}, "mean_of_all_copies_eV": {"rev-vdW-DF2": -0.08, "r²SCAN+rVV10": -0.16, "optB88-vdW": -0.11, "RPBE": 0.59}, "in_rev-vdW-DF2": {"copies_by_their_bonds": {"Al to 2 Mo": 6, "Al to 4 Mo": 3, "Al to 6 Mo": 3, "Al to 5 Mo": 3}, "bonds_to_the_slab_Å": {"Al–Mo": "2.57 to 3.27"}, "to_the_nearest_other_copy_Å": "2.65 to 2.69", "contacts_of_bonding_length_between_copies": {"Al–Al": 27, "Al–H": 3}, "mean_bader_charge_e": 0.37, "work_function_eV": 4.31, "largest_move_of_a_slab_atom_Å": 0.28, "the_last_copy_is_bonded": "Al to 5 Mo", "the_last_copy's_wavenumbers_cm-1": "167 248 264 314 358 403 566 618 716 1269 1365 1449 2925 3082 3141", "structure_Å": "Al 5.96 6.58 1.72; C 5.87 6.51 3.75; Al 6.92 2.29 0.83; C 7.07 3.43 2.50; Al 2.74 2.15 2.47; C 2.59 1.80 4.47; Al 1.37 4.91 2.66; C 1.81 5.32 4.63; Al 5.35 1.18 2.66; C 5.79 1.59 4.63; Al 2.94 6.02 0.83; C 3.09 7.16 2.50; Al 8.71 5.88 2.47; C 8.56 5.53 4.47; Al -0.01 2.85 1.72; C -0.11 2.78 3.75; Al 1.98 10.30 1.72; C 1.88 10.23 3.75; Al 4.73 9.61 2.47; C 4.58 9.26 4.47; Al 0.67 7.67 1.14; C 0.35 7.93 3.13; Al 8.63 0.22 1.14; C 8.32 0.48 3.13; Al -1.05 9.74 0.83; C -0.90 10.89 2.50; Al 7.35 8.63 2.66; C 7.78 9.04 4.63; Al 4.65 3.94 1.14; C 4.33 4.21 3.13"}}], "denser_layers": "With 16 copies PET-MAD's relaxations left no such layer: a copy broke up (64 starts). DFT didn't try that count. Beyond 14 in the cell further copies bind over 3.5 eV more weakly than a lone one in rev-vdW-DF2, so those rows are forced packings. A real layer may saturate well before that.", "whether_the_methods_agree_on_further_copies": {"margin_eV": 0.05, "on_each_member's_sign": {"agree": 10, "disagree": 0}, "on_each_pair's_order": {"agree": 42, "disagree": 0, "too_close_to_tell": 3}}, "run_times": ["a search for a fragment's layers with the learned potential PET-MAD (156 atoms): 8,207 s on 16 vCPUs (AMD EPYC).", "anneals by molecular dynamics, and relaxations with a learned potential, and not DFT, 10 runs (71 to 141 atoms): 68 to 145 s each on one shared H100.", "relaxations with a learned potential, and not DFT, 10 runs (71 to 141 atoms): 1 to 4 s each on one shared H100.", "rev-vdW-DF2 relaxation of a slab in our DFT code, 43 runs (66 to 141 atoms): 29 to 646 s each on 16 vCPUs (AMD EPYC, Intel Xeon).", "rev-vdW-DF2 single point on a slab in our DFT code, with a search for lower electronic states, 12 runs (66 to 141 atoms): 27 to 1,052 s each on 16 vCPUs (AMD EPYC, Intel Xeon).", "r²SCAN+rVV10 single point on a slab in our DFT code, with a search for lower electronic states, 11 runs (66 to 141 atoms): 176 to 563 s each on 16 vCPUs (AMD EPYC, Intel Xeon).", "optB88-vdW single point on a slab in our DFT code, with a search for lower electronic states, 11 runs (66 to 141 atoms): 40 to 299 s each on 16 vCPUs (AMD EPYC, Intel Xeon).", "RPBE single point on a slab in our DFT code, with a search for lower electronic states, 11 runs (66 to 141 atoms): 35 to 161 s each on 16 vCPUs (AMD EPYC, Intel Xeon).", "rev-vdW-DF2 force constants of an adsorbate by finite differences in our DFT code, 10 runs (71 to 141 atoms): 391 to 917 s each on 16 vCPUs (AMD EPYC, Intel Xeon)."]}